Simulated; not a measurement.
{"formula": "Pb3TeSe2", "space_group": "C2/c", "property": "electric field gradients and quadrupole couplings", "method": {"name": "r²SCAN+rVV10", "program": "dft", "known_error": "In our tests on 74 crystals, 83 quadrupole couplings of various elements lay typically 10% from the measured ones, and within 25% four times in five, though small ones can be far off."}, "notes": ["The gradients are for atoms at rest. Vzz is the tensor's principal value of largest size. A site's number counts its element's sites in the structure's order.", "Spin–orbit coupling is left out, which can move the gradients at and beside Pb and Te. In our tests it moved some heavy elements' by next to nothing, and Bi's in Bi₂Se₃ by over half.", "We haven't compared a gradient at Pb1 and Pb2 with measurement, so the known error doesn't cover it.", "The remaining notes are on the crystal's structure and ground state.", "Without spin–orbit coupling, the gap in r²SCAN+rVV10 of a compound of Pb, Bi or Po can be far wider than the real one, as it is in PbTe and Bi₂Te₃.", "With spin–orbit coupling a gap in r²SCAN+rVV10 is usually too narrow, so it needn't be nearer the real one than the gap without."], "structure": {"cell": {"a": 7.653, "b": 13.313, "c": 7.665, "beta": 109.5}, "sites": [["Pb", "4c", 0.25, 0.25, 0], ["Pb", "8f", 0.2342, 0.0889, 0.5001], ["Te", "4e", 0, 0.5781, 0.25], ["Se", "4e", 0, 0.2562, 0.25], ["Se", "4e", 0, 0.9149, 0.25]], "relaxed_in": "r²SCAN+rVV10", "starting_structure": "a calculated one from the Alexandria database"}, "values": {"sites": {"Pb1": {"Vzz_1e21_V_per_m2": -14.8, "asymmetry": 0.17, "Vzz_axis": "towards a neighbouring Te"}, "Pb2": {"Vzz_1e21_V_per_m2": 8.15, "asymmetry": 0.19, "Vzz_axis": "towards a neighbouring Se"}, "Te": {"Vzz_1e21_V_per_m2": -3.28, "asymmetry": 0.35}, "Se1": {"Vzz_1e21_V_per_m2": 1.49, "asymmetry": 0.48}, "Se2": {"Vzz_1e21_V_per_m2": -2.68, "asymmetry": 0.61}}}, "ground_state": {"method": "r²SCAN+rVV10", "program": "dft", "energy_above_hull_meV_per_atom": 16, "magnetic_order": "none"}, "notes_on_the_results": {"notes": ["By Löwdin's projections, Pb1's p orbital along the axis of Vzz holds 0.61 electrons, and the two across it 0.53 each on average; Pb2's p orbital along the axis of Vzz holds 0.53 electrons, and the two across it 0.57 each on average. These counts move charge from anions to cations, so they compare only between sites with like neighbours, and to about 0.03 electron. In our tests an imbalance of under 0.2 electron followed the gradient poorly."]}, "run_times": {"this_property": ["r²SCAN+rVV10 single point with electric field gradients (12 atoms, 5×5×5 k-mesh): 13 s on 16 vCPUs (Intel Xeon).", "r²SCAN+rVV10 single point (12 atoms, 5×5×5 k-mesh): 9 s on 16 vCPUs (AMD EPYC).", "Together these used 5.9 vCPU-minutes."]}}